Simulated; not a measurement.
{"formula": "Y2CoAl", "space_group": "P4/mmm", "property": "plasma frequency and Fermi velocity", "method": {"name": "r²SCAN", "program": "The DFT code and BoltzTraP2 26.3.1", "known_error": "In our tests on 28 metals, its plasma frequencies missed the measured ones by 13% in the median and were mostly too high, most of all in the magnets Fe and FeSn, at 1.7 and 2.6 times the measured."}, "notes": ["BoltzTraP2 interpolated the bands from 128 irreducible k-points. The sums over the Fermi surface are at 300 K, without spin–orbit coupling. The plasma frequency is Drude's, unscreened. All electrons are taken to have one mean free path λ, which isn't calculated. Correlations that make electrons heavier are left out.", "These are the figures of the magnetic order that is given, and can change much with that order.", "The remaining notes are on the crystal's structure and ground state.", "r²SCAN puts the magnetic metals Cr, Fe and Co too low in energy beside many of their compounds, so one that has been made can seem unstable, most of all where that element is among its competing phases.", "r²SCAN can give a metal moments that are too large, or that the real one lacks, and can choose the wrong order."], "values": {"plasma_frequency_eV": 3.33, "rms_fermi_velocity_1e5_m_per_s": 5.02, "resistivity_times_mean_free_path_1e-16_ohm_m2": 23.0, "lowest_plasma_frequency_eV": 1.5, "highest_plasma_frequency_eV": 3.94, "resistivity_times_mean_free_path_along_best_axis_1e-16_ohm_m2": 16.6, "resistivity_times_mean_free_path_along_worst_axis_1e-16_ohm_m2": 98.5}, "structure": {"cell": {"a": 3.485, "c": 7.167}, "sites": [["Y", "2g", 0, 0, 0.2297], ["Co", "1c", 0.5, 0.5, 0], ["Al", "1d", 0.5, 0.5, 0.5]], "relaxed_in": "r²SCAN", "starting_structure": "a calculated one from the Alexandria database"}, "ground_state": {"method": "r²SCAN", "program": "dft", "energy_above_hull_meV_per_atom": 3, "magnetic_order": "antiferromagnetic"}, "notes_on_the_results": {"notes": ["The plasma frequency is 3.94 eV in the ab plane and 1.50 along c, with a root mean square of 3.33. On their own k-mesh, these sums have 0.37 states per eV and atom at the Fermi level.", "The resistivity times λ is 16.6 × 10⁻¹⁶ Ω m² in the ab plane and 98.5 along c, with a harmonic mean of 23.0."]}, "run_times": {"this_property": ["r²SCAN single point with band energies, 3 runs (8 atoms, 1,176 k-points, spin-polarised): from 13 s (bands at 57 k-points) to 20 s (bands at 320 k-points) on 16 vCPUs (AMD EPYC), summing to 47 s.", "BoltzTraP2, band interpolation and Boltzmann transport, 2 runs (8 atoms, 10 bands): 6 s (57 irreducible k-points) and 6 s (128 irreducible k-points) on 4 vCPUs (Intel Xeon).", "Together these used 13 vCPU-minutes."]}}